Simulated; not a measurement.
{"step": "Cu(CH3N(CH3)CH2CH(CH2)O)(dmap)* → Cu(dmap)* + CH3N(CH3)CH2CH(CH2)O*", "abbreviations": {"dmap": "1-dimethylamino-2-propoxide, C5H12NO"}, "face": "θ-CuAl₂(001)", "about": "Part of a network of reactions for the thermal atomic layer deposition of CuAl2 on itself. The slab was cut from the crystal at rev-vdW-DF2's lattice (a = 6.044, c = 4.870 Å), and is 7.1 Å thick, with its lowest 55% of atoms held and Al outermost. In rev-vdW-DF2 it had the lowest surface energy of 29 endings of 9 low-index faces that aren't polar, each in its smallest cell, at chemical potentials midway between those of the film's equilibria with its two neighbouring solids. In rev-vdW-DF2's tests of this slab with Cl, CO and an adatom, a finer k-mesh than the energies' moved an energy of adsorption by up to 0.07 eV (5.8%), a wider cell (where the site was the same) by 0.02 eV (1.8%), and more held layers by 0.10 eV (8.0%), where the percentages are of those energies' mean size. The film is taken to be this form of the crystal, though it may grow in another, or be amorphous.", "method": "Plane-wave PAW DFT in our DFT code. rev-vdW-DF2 made the structures and vibrations, from starts that learned potentials proposed, and r²SCAN+rVV10, optB88-vdW and RPBE are single points on those structures. optB88-vdW is close kin to rev-vdW-DF2, so their agreement shows little, and RPBE has no dispersion, so it binds large fragments too weakly. A star marks what is adsorbed. Each fragment is alone in its cell on a clean face, where a film that grows is crowded and rough. Energies are electronic, with no zero-point energy unless they say so. The slab is Al80Cu30, with its lowest 60 atoms held, in a cell of 1.83 nm² by 25 Å, with a dipole correction. Its k-mesh is 2×2 shifted for structures and 3×3 for energies, which are extrapolated from a Gaussian smearing of 0.2 eV. Each energy had a search for lower electronic states. rev-vdW-DF2's also tested for a magnet, and the other methods have spin only where it found one. Wavenumbers are with the slab held still, so by the reduced mass the stretch of a bond to one of its atoms is too low, by up to about half where that atom is much the lighter. Reactants and products are each at their lowest found, and apart, from runs that aren't among those timed here. Atoms count as bonded within 1.22 times the sum of their covalent radii plus 0.1 Å, and hollows of different stacking aren't told apart.", "search": "The learned potential PET-MAD began 32 scans, and refined the lowest, which it also tried at 24 other places. Another learned potential climbed from 32 copies of the lowest tops. DFT tried 1 of the lowest paths, and a lower one may exist. Moves between sites and conformers are taken to be faster than the step. One calculator jumped between all these structures, which is the likely cause of any warning on its trajectory's energy.", "known_errors": ["Against 15 barriers of small molecules on Ru, Rh, Ir and NiAl, derived from measurements (three are those of functionals that match molecular beams, one of them RPBE), the mean absolute error was 0.41 eV (46% of the mean size) in rev-vdW-DF2, 0.50 (55%) in r²SCAN+rVV10, 0.35 (39%) in optB88-vdW and 0.16 (18%) in RPBE. On average rev-vdW-DF2 put the 7 from the gas 0.56 eV (77%) too low, the 5 splittings on the surface 0.29 eV (31%) too low and the 3 recombinations 0.28 eV (22%) too high. In rev-vdW-DF2, 29 differences between them of over 0.2 eV (0.87 on average) were 58% off, and 86% had the right sign. So rev-vdW-DF2 missed our pass mark (0.2 eV and 25%, with differences under 50% off and 85% right in sign). RPBE met it. Trends between faces are barely tested. No measured case had a halogen, a precursor or a large ligand, or was on Mo or a silicide.", "In all 26 whole reactions that were checked against tabulated enthalpies (of metal halides, carbonyls and RuO₄), all four methods put the way from the gaseous precursor to the film too far uphill, by a mean 1.6 to 1.9 eV a molecule (47% to 57% of the mean size). Their spread doesn't show this error, and how it's shared among the steps is unknown.", "A random 162 steps were searched again on PET-MAD alone, about three times as hard and from another seed. In rev-vdW-DF2 its top was over 0.1 eV lower (about 14% of a typical barrier) in 24, and that much higher in 11. Only 10 of the lower ones were converged saddles that lead to the products, and those were at most 0.5 eV lower.", "As a test of the program alone, VASP made r²SCAN+rVV10 single points on the same structures for 1099 steps of smaller fragments without spin. Its barriers differed from our DFT code's by a mean 0.004 eV (0.6% of their mean size), and by at most 0.03."], "outcome": "The top is a saddle that was converged on DFT's forces, with a negative curvature along its mode. DFT relaxations from its two sides gave the structures before and after it. Those could stop at 0.05 eV/Å, so either may be a shelf and no true minimum.", "top_above_the_reactants_eV": {"rev-vdW-DF2": 0.16, "r²SCAN+rVV10": 0.39, "optB88-vdW": 0.05, "RPBE": -0.09, "range": "0.48 eV, 278% of their mean size (0.34 eV without RPBE)"}, "reaction_energy_eV": {"rev-vdW-DF2": -1.34, "r²SCAN+rVV10": -1.51, "optB88-vdW": -1.32, "RPBE": -1.45, "range": "0.19 eV, 14% of their mean size (0.19 eV without RPBE)", "signs": "agree"}, "rates": {"about": "By transition-state theory, at kT/h over the highest in free energy of the top and the two sides, with no tunnelling, diffusion or count of equivalent paths. Where two fragments meet, a constant is per site, and is to be multiplied by both coverages. The adsorbate's atoms vibrate harmonically on a rigid slab, with imaginary modes and those under 50 cm⁻¹ raised to that, which understates the entropy of what is loosely bound.", "°C": [200, 300, 400], "forward": {"rev-vdW-DF2_zero_point_change_to_the_top_eV": -0.02, "rev-vdW-DF2_prefactor_over_the_top_at_300_°C_per_s": "3.5e+12", "log10_rate_constant_per_s": {"rev-vdW-DF2": [11.1, 11.4, 11.5], "r²SCAN+rVV10": [8.6, 9.3, 9.8], "optB88-vdW": [12.2, 12.3, 12.3], "RPBE": [13.0, 13.1, 13.1], "range": [4.4, 3.8, 3.3], "range_without_RPBE": [3.6, 3.0, 2.5]}}, "backward": {"rev-vdW-DF2_zero_point_change_to_the_top_eV": -0.04, "rev-vdW-DF2_prefactor_over_the_top_at_300_°C_per_s": "2.6e+12", "log10_rate_constant_per_s": {"rev-vdW-DF2": [-3.1, -0.4, 1.5], "r²SCAN+rVV10": [-7.5, -4.0, -1.5], "optB88-vdW": [-1.8, 0.7, 2.4], "RPBE": [-2.5, 0.3, 2.2], "range": [5.7, 4.7, 3.9], "range_without_RPBE": [5.7, 4.7, 3.9]}}}, "in_rev-vdW-DF2": {"apart": {"Cu(CH3N(CH3)CH2CH(CH2)O)(dmap)*": "Cu to 4 Al and 1 Cu; C to 1 Al; O to 1 Al (×2); N to 1 Al", "Cu(dmap)*": "Cu to 4 Al and 1 Cu; O to 2 Al", "CH3N(CH3)CH2CH(CH2)O*": "C to 1 Al; O to 2 Al; N to 1 Al"}, "along_the_path": {"before": {"eV_against_the_top_on_the_structures_mesh": -0.04, "parting_Cu1–O7_Å": 2.12, "bonded": "Cu to 3 Al; C to 1 Al; O to 1 Al (×2); N to 1 Al"}, "top": {"eV_against_the_top_on_the_structures_mesh": 0.0, "parting_Cu1–O7_Å": 2.55, "bonded": "Cu to 2 Al; C to 1 Al; O to 1 Al (×2); N to 1 Al"}, "after": {"eV_against_the_top_on_the_structures_mesh": -0.08, "parting_Cu1–O7_Å": 3.26, "bonded": "Cu to 3 Al; C to 1 Al; O to 1 Al (×2); N to 1 Al"}}, "at_the_top": {"bonds_to_the_slab_Å": {"Cu1–Al(s)": [2.29, 2.48], "C2–Al(s)": [2.06], "O7–Al(s)": [1.78], "N11–Al(s)": [2.22], "O26–Al(s)": [1.81]}, "own_bonds_Å": {"C2–C5": 1.54, "C5–O7": 1.42, "C5–C8": 1.56, "C8–N11": 1.5, "N11–C12": 1.49, "N11–C16": 1.49, "C20–C24": 1.53, "Cu1–O26": 2.1, "C24–O26": 1.42, "C24–C27": 1.54, "Cu1–N30": 2.07, "C27–N30": 1.49, "N30–C31": 1.48, "N30–C35": 1.48}, "bader_charge_e": -2.77, "bader_charges_e": {"Cu1": -0.38, "C2": -0.61, "C5": 0.56, "O7": -1.33, "C8": 0.27, "N11": -1.08, "C12": 0.26, "C16": 0.27, "C20": 0.01, "C24": 0.55, "O26": -1.32, "C27": 0.3, "N30": -0.94, "C31": 0.31, "C35": 0.3}, "work_function_eV": {"clean": 4.06, "with_it": 2.97}, "largest_move_of_a_slab_atom_Å": 0.74, "wavenumbers_cm-1": "25i 57 65 73 85 93 107 113 131 152 154 171 182 196 207 222 238 245 261 273 283 289 298 300 315 339 344 381 412 423 433 447 453 466 472 527 600 629 636 784 803 840 843 891 923 938 946 975 976 998 1005 1023 1046 1063 1079 1082 1083 1113 1118 1157 1158 1166 1169 1214 1224 1253 1264 1277 1295 1323 1329 1341 1354 1362 1381 1384 1389 1402 1408 1416 1418 1426 1429 1432 1433 1436 1444 1445 1452 1453 1468 2809 2839 2874 2881 2884 2890 2896 2897 2908 2911 2930 2939 2985 2986 2987 2990 3001 3002 3008 3018 3046 3049 3066", "structure_Å": "Cu1 0.00 0.00 1.88; C2 0.31 -4.42 2.52; H3 0.19 -5.39 3.02; H4 1.22 -3.96 2.94; C5 -0.89 -3.50 2.85; H6 -0.75 -3.10 3.88; O7 -0.96 -2.36 2.01; C8 -2.22 -4.31 2.89; H9 -2.32 -4.71 3.92; H10 -2.16 -5.19 2.22; N11 -3.49 -3.60 2.55; C12 -3.63 -2.32 3.29; H13 -3.53 -2.50 4.38; H14 -2.86 -1.61 2.95; H15 -4.62 -1.90 3.09; C16 -4.60 -4.50 2.97; H17 -4.50 -5.47 2.46; H18 -5.56 -4.04 2.69; H19 -4.57 -4.65 4.06; C20 -2.01 2.76 3.27; H21 -1.95 3.27 4.24; H22 -2.91 3.12 2.75; H23 -1.15 3.06 2.65; C24 -2.09 1.24 3.44; H25 -3.08 1.02 3.90; O26 -2.00 0.54 2.22; C27 -1.06 0.62 4.41; H28 -1.04 1.18 5.37; H29 -1.40 -0.40 4.62; N30 0.32 0.49 3.86; C31 1.04 -0.60 4.54; H32 2.04 -0.70 4.10; H33 0.50 -1.55 4.40; H34 1.14 -0.40 5.63; C35 1.10 1.73 4.01; H36 1.21 2.00 5.08; H37 2.10 1.58 3.57; H38 0.62 2.56 3.47; Al(s) -1.89 0.64 0.41; Al(s) 1.21 -0.40 -0.03; Al(s) 0.83 -4.76 0.55; Al(s) -1.01 -2.49 0.23; Al(s) -3.89 -3.23 0.39"}}, "notes": ["Whatever has over nine atoms other than H is in a wider cell than the rest. Each energy is taken against its own cell's clean slab.", "In RPBE the top lies below the reactants or the products, so the barrier is only the rise to the higher of those."], "doubts": ["Some of these results are doubtful; see the notes after them."], "notes_on_the_results": {"doubts": ["Cu(CH3N(CH3)CH2CH(CH2)O)(dmap)* is 0.13 eV higher in rev-vdW-DF2 in the lowest pose found with no bond past the usual limit.", "CH3N(CH3)CH2CH(CH2)O* moves an atom of the slab by 0.85 Å, so it doesn't simply lie on the face as that was cut."]}, "run_times": ["a search for a fragment's poses with the learned potential PET-MAD (148 atoms): 1,172 s on 16 vCPUs (AMD EPYC).", "a search for a step's saddles with the learned potential PET-MAD (148 atoms): 1,642 s on 16 vCPUs (AMD EPYC).", "rev-vdW-DF2 search for a saddle and its ends in our DFT code, with the learned potential PET-MAD choosing the steps (148 atoms): 1,098 s on 16 vCPUs (Intel Xeon).", "rev-vdW-DF2 relaxation of a slab in our DFT code (110 atoms): 31 s on 16 vCPUs (AMD EPYC).", "rev-vdW-DF2 single point on a slab in our DFT code, with a search for lower electronic states, 3 runs (110 to 148 atoms): 31 to 247 s each on 16 vCPUs (AMD EPYC).", "r²SCAN+rVV10 single point on a slab in our DFT code, with a search for lower electronic states, 2 runs (110 to 148 atoms): 165 to 545 s each on 16 vCPUs (AMD EPYC, Intel Xeon).", "optB88-vdW single point on a slab in our DFT code, with a search for lower electronic states, 2 runs (110 to 148 atoms): 66 to 67 s each on 16 vCPUs (AMD EPYC).", "RPBE single point on a slab in our DFT code, with a search for lower electronic states, 2 runs (110 to 148 atoms): 41 to 171 s each on 16 vCPUs (AMD EPYC, Intel Xeon).", "searches for saddles and their ends with a learned potential, and not DFT (148 atoms): 25 s on one shared H100.", "rev-vdW-DF2 force constants of an adsorbate by finite differences in our DFT code, 7 runs (148 atoms): 565 to 2,800 s each on 16 vCPUs (AMD EPYC, Intel Xeon)."]}